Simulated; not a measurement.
{"formula": "InZrS2", "space_group": "P-3m1", "property": "relaxed structure and formation energy", "method": {"name": "r²SCAN", "program": "dft", "known_error": "On compounds other than oxides and halides in our tests, it missed measured formation enthalpies by 0.06 eV per atom and volumes by 1.6% on average. Its competing phases and elements may have used any of our builds. Put on one zero, their energies agreed within 0.13 meV per atom in nine of ten, but about one magnetic run in fifty ended in another state."}, "notes": ["A learned potential took the relaxation's first steps, and DFT finished it. No distortion of lower symmetry was looked for, except any that an order of spins or orbitals brings, so the crystal may be unstable against one.", "The hull is built from a list of measured and predicted phases of these elements, in the same method. Most of those were relaxed by a learned potential and then loosely by DFT, which in a few left the potential's cell as it was.", "In our tests the cohesive energies of 22 transition metals missed by 0.4 eV per atom on average, and a compound carries its elements' errors in proportion.", "The states at the Fermi level are averaged over about 0.1 eV.", "The formation energy is relative to tetragonal In, ω-Zr (lower in r²SCAN than its usual form) and orthorhombic S₈.", "Our list of phases has no other structure of this formula, so none was compared."], "values": {"formation_energy_eV_per_atom": -1.309, "energy_above_hull_meV_per_atom": 37, "cohesive_energy_eV_per_atom": 4.81, "band_gap_eV": 0.0, "states_at_fermi_level_per_eV_per_atom": 0.42, "unenhanced_sommerfeld_coefficient_mJ_per_K2_per_mol_of_atoms": 0.98, "density_g_per_cm3": 4.8, "volume_Å3_per_atom": 23.35, "magnetic_order": "none", "dimensions_of_bonding": 3, "is_polar": false, "nearest_neighbours_Å": {"Zr–S": 2.58, "In–S": 3.35}, "neighbours": {"In": "6 S at 3.35 Å and 6 In at 3.60 Å", "Zr": "6 S at 2.58 Å and 6 Zr at 3.60 Å [ZrS₆ octahedron]", "S": "3 Zr at 2.58 Å and 3 In at 3.35 Å"}, "lowest_mixture_of_other_formulas": [{"formula": "Zr5S8", "space_group": "R-3m", "share_of_atoms": 0.65, "formation_energy_eV_per_atom": -1.854, "structure_is_by_analogy": true}, {"formula": "InS", "space_group": "P6_3/mmc", "share_of_atoms": 0.2, "formation_energy_eV_per_atom": -0.707, "structure_is_by_analogy": true}, {"formula": "In", "share_of_atoms": 0.15}], "energy_above_that_mixture_meV_per_atom": 37}, "structure": {"cell": {"a": 3.604, "c": 8.301}, "sites": [["In", "1a", 0, 0, 0], ["Zr", "1b", 0, 0, 0.5], ["S", "2d", "1/3", "2/3", 0.3162]], "relaxed_in": "r²SCAN", "before_relaxation": {"source": "a calculated one from the Alexandria database", "space_group": "P-3m1", "cell": {"a": 3.614, "c": 8.191}, "sites": [["In", "1a", 0, 0, 0], ["Zr", "1b", 0, 0, 0.5], ["S", "2d", "1/3", "2/3", 0.3111]]}}, "notes_on_the_results": {"notes": ["Through its 6 S, In shares faces with 2 Zr, edges with 6 In, and corners with 12 Zr. Through its 6 S, Zr shares faces with 2 In, edges with 6 Zr, and corners with 12 In.", "The InS in the mixture lies 5 meV per atom below a measured form, which is in space group Pnnm (COD 1540925).", "The relaxed crystal is itself among the listed phases, one from Alexandria.", "No lower state came from starting with parallel or opposed spins."]}, "run_times": {"relaxation_and_ground_state": ["The learned potential PET-MAD, first guess at the structure, which DFT may not use (4 atoms): 10 s on 4 vCPUs (Intel Xeon).", "r²SCAN single point, 9 runs: from 3 s (4 atoms, 450 k-points, light settings) to 14 s (8 atoms, 288 k-points, spin-polarised, light settings) on 4 vCPUs, summing to 59 s.", "r²SCAN single point (8 atoms, 225 k-points, spin-polarised, light settings): 3 s on one H100 GPU.", "r²SCAN relaxation (4 atoms, 500 k-points, 6 steps): 11 s on 4 vCPUs (Intel Xeon 6975P-C).", "r²SCAN relaxation (4 atoms, 2,592 k-points, 6 steps): 12 s on 16 vCPUs (Intel Xeon).", "r²SCAN single point with band energies (4 atoms, 605 k-points, bands at 266 k-points): 7 s on 16 vCPUs (AMD EPYC).", "Together these used 10 vCPU-minutes and 3 s of an H100."]}}